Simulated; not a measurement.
{"property": "binding of a point defect to a dislocation", "host": "AlAs", "host_structure": "zinc-blende", "dislocation": "90° Shockley partial", "burgers_vector": "1/6⟨112⟩, 2.32 Å long", "line": "⟨110⟩", "glide_plane": "{111}", "core": "As core", "form": "glide set, with the double-period reconstruction", "defect": "Mg in place of Al", "series": ["Substitutes for Al, and its vacancy, at the 90° Shockley partial (As core; double period) in AlAs, by defect", "Mg in place of Al at the dislocations of AlAs, by dislocation"], "definition": "The defect's energy in the perfect crystal less that at its best place found at the core, each over the same cell without it, so that a positive value means attraction. The defect is defined by the atoms added and removed, and may take any shape. The main value has the Fermi level at the middle of each method's own gap, and on each side the charge that HSE06 makes stable there, among those found. The cores' own bands keep their filling.", "cell": "A periodic cell of 576 atoms, 16.1 Å long along the line, has two straight dislocations of opposite sign, joined by a ribbon of intrinsic stacking fault. Each lies 20 Å from the nearest other, and the cell was strained to cancel its mean stress, except along the line. The two cores are chemically unlike, and can carry opposite charges, which shifts each one's electrostatic potential. One dislocation takes the defect.", "method": "Plane-wave PAW DFT in our DFT code, at 0 K, with no vibrations or spin–orbit coupling. Every run has a cutoff of 330 eV (the middle of its fade, and below the program's default for many elements), with our DFT code's larger frozen core for As, and Gaussian smearing of 0.01 eV. r²SCAN relaxed the structures, at its own lattice. The values in HSE06 and a dielectric-dependent r²SCAN hybrid (12.1% exact exchange, which is 1/ε∞ in r²SCAN) are single points on those. Each supercell's energy follows our DFT code's search for lower electronic states, magnetic ones included. The reference is a perfect supercell of 576 atoms with the same length along the line. Forces are under 0.02 eV/Å, at the k-point (¼, ¼, ¼). Charged cells have Kumagai and Oba's correction, with r²SCAN's static permittivity (a mean of 10.3), and the two cells are aligned by the potential at the atoms farthest from the cores. A charge counts only where our own test finds its carriers bound to the defect, and not spread through the cell or along a core. A carrier that only a hybrid's own relaxation would trap is missed.", "search": "At the core the learned potential PET-MAD made 65 relaxations, from unlike sites and from random leaps. At each charge of the main search another learned potential relaxed 45 starts. DFT relaxed 24 structures: the lowest of those and some sites picked for their strain or bonding, and at other charges its own lowest and some with a bond opened. The perfect crystal was searched likewise, with 4 in DFT.", "known_errors": "This kind of calculation missed its small check against measurements. In Si, r²SCAN binds neutral O 44% and neutral B 90% more strongly than measured, and neutral Au 53% more weakly, though measurements average over sites. A weaker check of sites, mostly against images of nitride alloys, passed with 9 of 10: in eight cases in GaN, AlN and diamond (four from one experiment) r²SCAN puts the solute on the observed side of the core, as its size alone would, and in GaN it picks the dislocation that gathers more Al, but not the one that gathers more Mg. Binding energies in other hosts, and the charge levels, are unchecked. In 15 repeats, a cell with 1.8 times the atoms changed r²SCAN's binding by 0.025 eV (3%) on average, and by up to 0.08 eV (20%) for a charged dopant in GaAs. In 5, a longer line changed it by 0.016 eV (1%) on average. In 29 random cases, two searches from different seeds, one twice as wide and neither with exchanges of atoms, gave main values within 0.05 eV in 25. For a vacancy and an interstitial in SiC they differed by 0.6 and 0.7 eV (19 and 66%). In 6 cases the energy at some charge differed by over 0.1 eV, so the other charges and the levels are less sure. On 67 bindings in 14 semiconductors, r²SCAN in VASP differed by 0.024 eV (2%) on average, and at most by 0.18 eV (43%), for Cu in InP. That leaves out five in which VASP ended in another spin state, and those in which it gave no value. In 58 tests of r²SCAN, PBEsol and RPBE on small cells, these settings gave forces within 0.5% of those at 600 eV with the default cores.", "doubts": ["A charged defect's binding here includes the electrostatic potential of a charged line, which depends on the distance to the other core, and in a real crystal on its screening."], "charge": {"at_the_core": -1, "in_the_perfect_crystal": -1}, "binding_energy_eV": {"r²SCAN": 0.8, "HSE06": 0.83, "dielectric-dependent r²SCAN hybrid": 0.83}, "agreement": "All find attraction. They span 0.03 eV, or 4% of their mean size.", "by_charge": {"+1": {"r²SCAN at the core": "changes the other dislocation's bonds, probably by passing carriers to it", "r²SCAN in the perfect crystal": "leaves holes in a band"}, "0": {"r²SCAN at the core": "leaves holes in a band", "r²SCAN in the perfect crystal": "leaves holes in a band"}, "−1": {"r²SCAN at the core": "4 As at 2.56–2.64 Å, 0.0 μB", "r²SCAN in the perfect crystal": "4 As at 2.55–2.56 Å, 0.0 μB", "binding_eV": {"r²SCAN": 0.8, "HSE06": 0.83}}, "−2": {"r²SCAN at the core": "4 As at 2.56–2.65 Å, 1.0 μB, but not stable while the clean core is neutral, so the core itself may hold these carriers", "r²SCAN in the perfect crystal": "not calculated"}, "−3": {"r²SCAN at the core": "4 As at 2.57–2.65 Å, 0.0 μB, but not stable while the clean core is neutral, so the core itself may hold these carriers", "r²SCAN in the perfect crystal": "not calculated"}}, "charge_levels": {"about": "Transitions between the charges that count, in eV above the perfect crystal's valence edge, so with no shallow, hydrogen-like ones. HSE06 has only the charges that r²SCAN makes stable in or near its gap, at the core or in the crystal. The core's are given only within the window in which the clean core stays neutral, as judged by the clean array's bands and by opening a bond to trap two carriers. Here it's narrowed by a deeper trap, which separate runs found by relaxing a guest's charged form without the guest.", "r²SCAN": {"crystal's_gap": 1.81, "in_the_perfect_crystal": "none found", "window": [0.78, 0.96], "at_the_core": "none found", "binding_eV_with_the_Fermi_level_at_the_window's_ends": [0.8, 0.8]}, "HSE06": {"crystal's_gap": 2.09, "in_the_perfect_crystal": "none found", "window": [0.77, 1.23], "at_the_core": "none found", "binding_eV_with_the_Fermi_level_at_the_window's_ends": [0.83, 0.83]}}, "by_place": {"about": "r²SCAN's binding at each unlike place that it relaxed, with the charge −1 there and in the perfect crystal.", "columns": ["x from the core's middle (Å)", "y", "the clean site's volume (% over the crystal's)", "nearest atoms", "binding (eV)"], "rows": [[-0.5, 0.6, 2.6, "4 As at 2.56–2.64 Å", 0.8], [1.0, 0.7, 2.5, "4 As at 2.56–2.61 Å", 0.74], [-3.7, 0.6, 4.8, "4 As at 2.52–2.63 Å", 0.69], [4.2, 0.6, 5.1, "4 As at 2.52–2.64 Å", 0.69], [2.6, 3.7, 5.0, "4 As at 2.57–2.65 Å", 0.68], [-11.3, -9.3, 0.0, "4 As at 2.55–2.56 Å", -0.01, "between the dislocations"], [-2.1, -6.2, -3.6, "4 As at 2.51–2.52 Å", -0.05]]}, "structures_in_r²SCAN": {"about": "Of the main states. Atoms are given in Å from the guest, with z along the line, and at the core y normal to {111}. The crystal's nearest neighbours are 2.46 Å apart. A Löwdin charge depends on its basis, and suits only a comparison of the two places.", "clean_core": {"period_ang": 8.03, "in_8.03_ang_of_line": {"rings_of_3_4_5_or_7_atoms": {"5": 4, "7": 8}, "atoms_without_their_four_usual_neighbours": {"As bonded to 3 Al and 1 As": 4}}, "shortest_and_longest_bonds_ang": {"Al–As": [2.39, 2.56], "As–As": [2.51, 2.51]}, "least_and_greatest_bond_angle_deg": [94, 133]}, "at_the_core": {"ang_from_the_core's_middle": 0.8, "side": "away from the extra half-plane (stretched)", "clean_site's_Voronoi_volume_percent_over_the_crystal's": 2.6, "clean_site's_neighbours": {"As": 4}, "electron's_potential_energy_at_the_clean_site_over_the_far_atoms'_eV": -0.67, "nearest_atoms": "4 As at 2.56–2.64 Å", "ang_off_its_site": 0.14, "host_atoms_that_moved_over_0.3_bonds": 0, "Lowdin_charge_e": 1.44, "moment_added_to_the_cell_muB": 0.0, "charge_correction_eV": 0.07, "atoms": ["Mg 0.00 0.00 0.00", "As 1.37 -1.07 -1.89", "As -2.27 -1.03 -0.65", "As 0.77 2.42 -0.48", "As 0.03 -1.15 2.38", "Al -0.41 3.17 1.51", "Al -3.38 -0.10 1.28", "As 3.67 -1.09 -0.88", "As -2.83 2.34 1.42", "Al 0.57 -3.51 1.73", "Al -0.41 3.18 -2.49", "As -2.29 -1.12 3.23", "Al -3.15 -0.09 -2.67", "Al 1.48 -0.04 3.94", "Al 0.84 -3.46 -2.37", "Al -2.63 -3.43 -0.58", "As 0.86 2.36 3.57", "Al 1.52 -0.04 -4.14"]}, "in_the_perfect_crystal": {"nearest_atoms": "4 As at 2.55–2.56 Å", "ang_off_its_site": 0.0, "host_atoms_that_moved_over_0.3_bonds": 0, "Lowdin_charge_e": 1.44, "moment_added_to_the_cell_muB": 0.0, "charge_correction_eV": 0.07, "atoms": ["Mg 0.00 0.00 0.00", "As 1.21 -0.86 -2.08", "As 1.21 -0.86 2.08", "As 0.00 2.56 0.00", "As -2.41 -0.85 0.00", "Al 0.03 -0.02 4.02", "Al 0.03 -0.02 -4.02", "Al -1.15 3.30 1.99", "Al 2.30 3.30 0.00", "Al -3.50 -0.02 1.99", "Al -1.15 3.30 -1.99", "Al -3.50 -0.02 -1.99", "Al -2.35 -3.27 0.00", "Al 3.48 -0.02 -2.03", "Al 3.48 -0.02 2.03", "Al 1.18 -3.27 -2.03", "Al 1.18 -3.27 2.03"]}}, "run_times": ["r²SCAN relaxation of the host alone in the dipole's cell, with a search for lower electronic states, in our DFT code (576 atoms): 30 s on one H100.", "a search of a defect's sites and shapes, with the learned potential PET-MAD, 2 runs (576 atoms): 151 to 153 s each on 16 vCPUs (Intel Xeon).", "r²SCAN relaxation of the defect in the dipole's cell, with a search for lower electronic states, in our DFT code, 24 runs (576 atoms): 30 to 282 s each on one H100.", "relaxations with a learned potential, and not DFT, 8 runs (576 atoms): 4 to 15 s each on one shared H100.", "r²SCAN relaxation of the host after the guest has left, in the dipole's cell, with a search for lower electronic states, in our DFT code (576 atoms): 43 s on one H100.", "HSE06 single point of the defect in the dipole's cell, with a search for lower electronic states, in our DFT code, 3 runs (576 atoms): 54 to 57 s each on one H100.", "HSE06 single point of the host alone in the dipole's cell, with a search for lower electronic states, in our DFT code (576 atoms): 49 s on one H100.", "r²SCAN relaxation of carriers that the clean core traps, in the dipole's cell, with a search for lower electronic states, in our DFT code, 2 runs (576 atoms): 32 to 213 s each on one H100.", "HSE06 single point of carriers that the clean core traps, in the dipole's cell, with a search for lower electronic states, in our DFT code (576 atoms): 50 s on one H100.", "dielectric-dependent r²SCAN hybrid single point of the defect in the dipole's cell, with a search for lower electronic states, in our DFT code (576 atoms): 75 s on one H100.", "dielectric-dependent r²SCAN hybrid single point of the host alone in the dipole's cell, with a search for lower electronic states, in our DFT code (576 atoms): 77 s on one H100.", "r²SCAN relaxation of the host alone in the perfect supercell, with a search for lower electronic states, in our DFT code (576 atoms): 24 s on one H100.", "r²SCAN relaxation of the defect in the perfect supercell, with a search for lower electronic states, in our DFT code, 4 runs (576 atoms): 29 to 66 s each on one H100.", "HSE06 single point of the defect in the perfect supercell, with a search for lower electronic states, in our DFT code (576 atoms): 53 s on one H100.", "HSE06 single point of the host alone in the perfect supercell, with a search for lower electronic states, in our DFT code (576 atoms): 50 s on one H100.", "dielectric-dependent r²SCAN hybrid single point of the defect in the perfect supercell, with a search for lower electronic states, in our DFT code (576 atoms): 71 s on one H100.", "dielectric-dependent r²SCAN hybrid single point of the host alone in the perfect supercell, with a search for lower electronic states, in our DFT code (576 atoms): 72 s on one H100."]}